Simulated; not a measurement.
{"formula": "Rb2SiOSe2", "space_group": "C2/m", "property": "Bader charges", "method": {"name": "r²SCAN+rVV10, with Bader's analysis of the density", "program": "our DFT code", "known_error": "In our tests on over 100 crystals, our DFT code's and VASP's mean charges of an element differed by 0.01 e in the median, and by about 0.3 e at most, in perchlorates, where our DFT code's match a calculation with all the electrons."}, "notes": ["A Bader charge is not an oxidation state: in a salt it's usually smaller, and in an alloy it also counts how the atoms share the space.", "Our own script averages the atoms' charges, and gives any maximum of the density on a bond between two like atoms of a non-metal or metalloid to those atoms.", "The remaining notes are on the crystal's structure and ground state.", "The gap in r²SCAN+rVV10 is typically 20 to 30% too narrow, by our tests."], "values": {"mean_charges_e": {"Rb": 0.82, "Si": 2.81, "O": -1.69, "Se": -1.38}, "mean_basin_volumes_Å3": {"Rb": 29.9, "Si": 5.6, "O": 20.7, "Se": 44.6}}, "structure": {"cell": {"a": 13.931, "b": 6.802, "c": 9.765, "beta": 130.28}, "sites": [["Rb", "4i", 0.0701, 0, 0.324], ["Rb", "4i", 0.2949, 0, 0.1935], ["Si", "4i", 0.401, 0, 0.8458], ["O", "4g", 0, 0.3245, 0], ["Se", "4i", 0.2145, 0, 0.776], ["Se", "4i", 0.3953, 0, 0.6141]], "relaxed_in": "r²SCAN+rVV10", "starting_structure": "a calculated one, made by putting other elements into a structure from the Materials Project or the Crystallography Open Database and relaxing it with the learned potential PET-OMat"}, "ground_state": {"method": "r²SCAN+rVV10", "program": "our DFT code", "energy_above_hull_meV_per_atom": 76, "magnetic_order": "none"}, "run_times": {"this_property": ["Our DFT code, r²SCAN+rVV10 single point with Bader charges (12 atoms, 120 k-points): 7 s on 16 vCPUs (AMD EPYC)."]}}